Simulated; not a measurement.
{"formula": "Zr9Cu2P4", "space_group": "P4/mbm", "property": "optical response and colour of a metal", "method": {"name": "r²SCAN", "program": "dft", "known_error": "In our tests on 21 metals, its reflectance near 633 nm missed the measured one by 4 percentage points in the median, but by 19 to 28 in copper, TiN and AuAl₂, and in an earlier test by 38 in VN."}, "notes": ["The spectrum is that of independent particles, without local fields or spin–orbit coupling. The free electrons' damping isn't calculated, but taken as 0.1 eV. The transitions between bands are smeared by 0.1 eV, and their lifetimes, which would smooth peaks and dips, are left out.", "A reflectance is a flat surface's at normal incidence, and the colour is that of its mirror reflection in daylight. They and ε are means over polarisations. The film is free-standing and has that mean ε, and the sunlight is AM1.5G. The sphere is far smaller than the wavelength, and a value for a range is a mean over photon energy.", "The lowest plasmon is taken as the first energy at which ε₁ rises through zero with an ε₂ under 2, or under 5 if that zero is sharp. The strongest peak of energy loss can lie far higher. Over 8 eV ε₁ often grazes zero, so the plasmon can be many eV wide, and another zero could have counted. Its energy hasn't been tested against measurement."], "structure": {"cell": {"a": 12.109, "c": 3.694}, "sites": [["Zr", "2a", 0, 0, 0], ["Zr", "4g", 0.0961, 0.5961, 0], ["Zr", "4h", 0.3827, 0.8827, 0.5], ["Zr", "8j", 0.1024, 0.8198, 0.5], ["Cu", "4g", 0.2563, 0.7563, 0], ["P", "8i", 0.0536, 0.2248, 0]], "relaxed_in": "r²SCAN", "starting_structure": "a guess, made by putting other elements into another crystal's structure, and relaxing or resizing it with learned potentials"}, "values": {"unscreened_plasma_energy_of_free_electrons_eV": 2.29, "least_unscreened_plasma_energy_over_polarisations_eV": 1.9, "polarisation_of_plasmon_and_onset": "along c", "lowest_plasmon_eV": 17.89, "interband_onset_eV": null, "reflectance_percent": {"450 nm": 42, "550 nm": 47, "633 nm": 51, "650 nm": 51}, "permittivity_at_633_nm": {"ε1": 2.3, "ε2": 19}, "interband_ε2": {"0.5 eV": 74, "0.75 eV": 42, "1 eV": 28, "1.25 eV": 23, "1.5 eV": 20, "2 eV": 19, "3 eV": 13, "5 eV": 9.8}, "colour_CIELAB": {"L*": 75, "a*": 2, "b*": 5, "C*": 5}, "sunlight_absorbed_by_an_opaque_piece_percent": 47, "daylight_through_a_10_nm_film_percent": 28, "width_of_hyperbolic_range_eV": 0.0, "absorption_of_a_small_sphere_in_water_um2_per_um3": {"400 to 700 nm": 15, "700 to 1350 nm": 6.0}, "mean_interband_ε2_from_800_to_2500_nm": 34}, "ground_state": {"method": "r²SCAN", "program": "dft", "energy_above_hull_meV_per_atom": 0, "magnetic_order": "none"}, "notes_on_the_results": {"notes": ["The free electrons' plasma energy is 2.29 eV (1.9 across c and 2.9 along c). The plasmon is given for light polarised along c, where the crystal conducts best. That polarisation's ε₁ first rises through zero at 1.14 eV, but with an ε₂ of 24 that is too damped to count as a plasmon. The lowest zero that is sharp, or has little loss, is the plasmon at 17.89 eV.", "For light polarised along c, the ε₂ of the transitions between bands is already over 1 at 0.3 eV, the lowest energy that is looked at, so no onset is given. A clear window, in which it stays under 1 just above the plasmon, is looked for only where the plasmon lies under 5 eV.", "At 633 nm, depending on the polarisation, it reflects 52% across c and 49% along c, a contrast of 3 points.", "The absorption of a small sphere of it in water has no strong, clear peak between 0.5 and 5 eV, but rises to 47 μm² per μm³ by 5 eV. The sphere's plasmon needs ε₁ near −3.5 and a small ε₂.", "From 5.23 eV to 5.77 eV, ε₁ is negative for one polarisation and positive for another, and that is the widest of several such stretches. But to count as hyperbolic it has to be larger in size than ε₂ in both, and no such range is 0.05 eV wide. Within that stretch it comes nearest at 5.56 eV, where ε is −0.36 + 9.0i across c and 0.67 + 9.9i along c."]}, "run_times": {"this_property": ["r²SCAN single point with independent-particle optics (30 atoms, 108 k-points, 417 bands, k·p interpolation between the k-points): 1.9 min on 16 vCPUs (Intel Xeon)."]}}